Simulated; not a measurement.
{"formula": "Be3(AsO4)2", "space_group": "C2/c", "property": "spin–orbit splittings at the band edges", "method": {"name": "r²SCAN with spin–orbit coupling", "program": "dft", "known_error": "In our tests on 11 semiconductors with no atom heavier than tellurium, r²SCAN's split-off energies were typically 5% under the measured ones (in Carrier and Wei, arXiv:cond-mat/0403409), while its gaps are usually too narrow, and its spin splittings have had only one test against measurement (Sakano et al., arXiv:1205.3005)."}, "notes": ["The bands, and so the gap, were made self-consistent with spin–orbit coupling, with no atom moved.", "The crystal has an inversion, which with time reversal keeps every level twofold, so no band's spins are split.", "Coordinates of k are in the reciprocal axes of the conventional cell.", "The remaining notes are on the crystal's structure and ground state.", "The gap in r²SCAN is typically 20 to 30% too narrow, by our tests."], "structure": {"cell": {"a": 7.878, "b": 5.254, "c": 13.744, "beta": 104.48}, "sites": [["Be", "4e", 0, 0.071, 0.25], ["Be", "8f", 0.0367, 0.3305, 0.0614], ["As", "8f", 0.2122, 0.1387, 0.63], ["O", "8f", 0.0728, 0.2652, 0.3509], ["O", "8f", 0.0942, 0.3696, 0.5553], ["O", "8f", 0.1599, 0.1055, 0.7392], ["O", "8f", 0.1806, 0.1253, 0.0629]], "relaxed_in": "r²SCAN", "starting_structure": "a guess, made by putting other elements into another crystal's structure, and relaxing or resizing it with learned potentials"}, "values": {"r²SCAN_gap_without_the_coupling_eV": 5.12, "r²SCAN_gap_with_the_coupling_eV": 5.12, "valence_top_at": "near k = (1, 0.12, 0)", "conduction_bottom_at": "Γ", "valence_spin_splitting_meV": 0, "valence_spin_splitting_coefficient_α_eV_Å": 0, "conduction_spin_splitting_meV": 0, "conduction_spin_splitting_coefficient_α_eV_Å": 0}, "ground_state": {"method": "r²SCAN", "program": "dft", "energy_above_hull_meV_per_atom": 0, "magnetic_order": "none"}, "notes_on_the_results": {"notes": ["Without the coupling, neither edge is a threefold level that lies clear of the other bands, so no split-off energy is given."]}, "run_times": {"this_property": ["r²SCAN+SOC single point with band energies (26 atoms, 36 k-points, with a search for the band edges over many further k-points): 28 s on 16 vCPUs (AMD EPYC)."]}}